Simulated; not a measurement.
{"formula": "ZnBe2Te3", "space_group": "Cc", "property": "elastic stiffness", "method": {"name": "r²SCAN, from the stresses under strains of about 1% with the atoms relaxed, at 0 K", "program": "dft", "known_error": "In our tests of r²SCAN on semiconductors and insulators without moments, the bulk modulus was typically 6% from the measured one (167 crystals), and the shear modulus 4%, mostly too high (57)."}, "notes": ["The constants are the independent ones, in Voigt's notation, with x along a and y in the plane of a and b.", "The first three moduli are a polycrystal's, as Hill's means of Reuss's and Voigt's bounds, and they give the sound speeds and the Debye temperature. The hydrostatic bulk modulus is a single crystal's, in the limit of zero pressure. The minimum conductivity is Cahill's estimate of what vibrations alone would carry in the same solid fully disordered, at high temperature, and isn't the crystal's.", "An elastically stable crystal can still have unstable vibrations.", "The values leave out spin–orbit coupling.", "The remaining notes are on the crystal's structure and ground state.", "The gap in r²SCAN is typically 20 to 30% too narrow, by our tests.", "With spin–orbit coupling a gap in r²SCAN is usually too narrow, so it needn't be nearer the real one than the gap without."], "values": {"bulk_modulus_GPa": 55.7, "shear_modulus_GPa": 35.5, "young_modulus_GPa": 87.9, "poisson_ratio": 0.24, "elastically_stable": true, "elastic_constants_GPa": {"C11": 109, "C12": 32.6, "C13": 25.7, "C22": 110, "C23": 25.6, "C33": 114, "C44": 31.8, "C55": 31.4, "C66": 38.4, "C15": 9.5, "C25": -9.1, "C35": 0.5, "C46": -9.2}, "density_g_per_cm3": 5.27, "hydrostatic_bulk_modulus_GPa": 55.7, "bulk_modulus_bounds_GPa": [55.7, 55.7], "shear_modulus_bounds_GPa": [34.1, 37.0], "universal_anisotropy_index": 0.41, "bulk_over_shear_modulus": 1.57, "young_moduli_along_x_y_z_GPa": [92.0, 92.7, 105], "linear_compressibilities_along_x_y_z_per_TPa": [5.98, 5.9, 6.08], "longitudinal_sound_speed_km_per_s": 4.42, "transverse_sound_speed_km_per_s": 2.6, "mean_sound_speed_km_per_s": 2.88, "debye_temperature_K": 295, "minimum_lattice_thermal_conductivity_W_per_m_K": 0.63}, "structure": {"cell": {"a": 7.108, "b": 12.336, "c": 7.1, "beta": 109.23}, "sites": [["Zn", "4a", 0, 0.0858, 0], ["Be", "4a", 0.0001, 0.4168, 0.0009], ["Be", "4a", 0.0013, 0.2538, 0.5014], ["Te", "4a", 0.1082, 0.4181, 0.3688], ["Te", "4a", 0.1328, 0.26, 0.8704], ["Te", "4a", 0.1368, 0.0931, 0.39]], "relaxed_in": "r²SCAN", "starting_structure": "a calculated one from the Alexandria database"}, "ground_state": {"method": "r²SCAN", "program": "dft", "energy_above_hull_meV_per_atom": 10, "magnetic_order": "none"}, "run_times": {"this_property": ["r²SCAN relaxation in a fixed cell for the elastic constants, 5 runs (12 atoms, 4×4×4 k-mesh): from 22 s to 69 s (both of those: 3 steps) on 4 vCPUs, summing to 3.5 min.", "r²SCAN relaxation in a fixed cell for the elastic constants, 3 runs (12 atoms, 4×4×4 k-mesh, 4 steps): 14 to 24 s each on 16 vCPUs, summing to 55 s.", "Together these used 29 vCPU-minutes."]}}